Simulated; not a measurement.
{"formula": "NaMgH3", "space_group": "Pnma", "property": "elastic stiffness", "method": {"name": "r²SCAN, from the stresses under strains of about 1% with the atoms relaxed, at 0 K", "program": "dft", "known_error": "In our tests of r²SCAN on semiconductors and insulators without moments, the bulk modulus was typically 6% from the measured one (167 crystals), and the shear modulus 4%, mostly too high (57)."}, "notes": ["The constants are the independent ones, in Voigt's notation, with x along a and y in the plane of a and b.", "The first three moduli are a polycrystal's, as Hill's means of Reuss's and Voigt's bounds, and they give the sound speeds and the Debye temperature. The hydrostatic bulk modulus is a single crystal's, in the limit of zero pressure. The minimum conductivity is Cahill's estimate of what vibrations alone would carry in the same solid fully disordered, at high temperature, and isn't the crystal's.", "An elastically stable crystal can still have unstable vibrations.", "The remaining notes are on the crystal's structure and ground state.", "The gap in r²SCAN is typically 20 to 30% too narrow, by our tests."], "structure": {"cell": {"a": 5.415, "b": 7.604, "c": 5.333}, "sites": [["Na", "4c", 0.0317, 0.25, 0.5061], ["Mg", "4a", 0, 0, 0], ["H", "4c", -0.0245, 0.25, 0.08], ["H", "8d", 0.2075, 0.5418, 0.2938]], "relaxed_in": "r²SCAN", "starting_structure": "a measured one from the Crystallography Open Database"}, "values": {"bulk_modulus_GPa": 40.6, "shear_modulus_GPa": 30.9, "young_modulus_GPa": 74.0, "poisson_ratio": 0.2, "elastically_stable": true, "elastic_constants_GPa": {"C11": 81.3, "C12": 23.7, "C13": 16.8, "C22": 74.7, "C23": 23.3, "C33": 81.8, "C44": 35.9, "C55": 25.3, "C66": 37.5}, "density_g_per_cm3": 1.52, "hydrostatic_bulk_modulus_GPa": 40.6, "bulk_modulus_bounds_GPa": [40.6, 40.6], "shear_modulus_bounds_GPa": [30.5, 31.3], "universal_anisotropy_index": 0.14, "bulk_over_shear_modulus": 1.31, "young_moduli_along_x_y_z_GPa": [72.6, 63.5, 73.3], "linear_compressibilities_along_x_y_z_per_TPa": [8.21, 8.23, 8.2], "longitudinal_sound_speed_km_per_s": 7.33, "transverse_sound_speed_km_per_s": 4.51, "mean_sound_speed_km_per_s": 4.97, "debye_temperature_K": 666, "minimum_lattice_thermal_conductivity_W_per_m_K": 1.8}, "ground_state": {"method": "r²SCAN", "program": "dft", "energy_above_hull_meV_per_atom": 0, "magnetic_order": "none"}, "run_times": {"this_property": ["r²SCAN relaxation in a fixed cell for the elastic constants, 6 runs (20 atoms, 90 k-points, 3 steps): 8 to 12 s each on 16 vCPUs (AMD EPYC), summing to 57 s."]}}